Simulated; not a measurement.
{"formula": "TiNi5Zn2", "space_group": "I4/mmm", "property": "Bader charges", "method": {"name": "r²SCAN, with Bader's analysis of the density", "program": "our DFT code", "known_error": "In our tests on over 100 crystals, our DFT code's and VASP's mean charges of an element differed by 0.01 e in the median, and by about 0.3 e at most, in perchlorates, where our DFT code's match a calculation with all the electrons."}, "notes": ["A Bader charge is not an oxidation state: in a salt it's usually smaller, and in an alloy it also counts how the atoms share the space.", "Our own script averages the atoms' charges, and gives any maximum of the density on a bond between two like atoms of a non-metal or metalloid to those atoms.", "Electrons between the atoms, as in an electride, count as an atom's unless the density has a maximum there."], "structure": {"cell": {"a": 3.656, "c": 13.772}, "sites": [["Ti", "2a", 0, 0, 0], ["Ni", "2b", 0, 0, 0.5], ["Ni", "8g", 0, 0.5, 0.1255], ["Zn", "4e", 0, 0, 0.2519]], "relaxed_in": "r²SCAN", "starting_structure": "a calculated one from the Alexandria database"}, "values": {"mean_charges_e": {"Ti": 1.46, "Ni": -0.37, "Zn": 0.2}, "mean_basin_volumes_Å3": {"Ti": 8.9, "Ni": 12.2, "Zn": 11.1}}, "ground_state": {"method": "r²SCAN", "program": "our DFT code", "energy_above_hull_meV_per_atom": 32, "magnetic_order": "none"}, "run_times": {"this_property": ["Our DFT code, r²SCAN single point with Bader charges (8 atoms, 1,125 k-points): 28 s on 4 vCPUs (AMD EPYC)."]}}